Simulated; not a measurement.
{"formula": "GdEr4Al15", "space_group": "R-3m", "property": "relaxed structure and formation energy", "method": {"name": "r²SCAN", "program": "our DFT code", "known_error": "On compounds of trivalent lanthanides with 4f in the core in our tests, it missed measured volumes by 1.5% and five formation enthalpies by 0.1 eV per atom on average. Its competing phases and elements may have used one too. Put on one zero, their energies agreed within 0.13 meV per atom in nine of ten, but about one magnetic run in fifty ended in another state."}, "notes": ["A learned potential took the relaxation's first steps, and DFT finished it. No distortion of lower symmetry was looked for, except any that an order of spins or orbitals brings, so the crystal may be unstable against one.", "The hull is built from a list of measured and predicted phases of these elements, in the same method. Most of those were relaxed by a learned potential and then loosely by DFT, which in a few left the potential's cell as it was.", "The states at the Fermi level are averaged over about 0.1 eV.", "A label such as Er1 counts that element's sites, in the structure's order.", "Our list of phases has no other structure of this formula, so none was compared.", "Er is calculated as trivalent, with its 4f electrons held in the core, so their moment and levels are left out. Its PAW file is pslibrary's, regenerated with an added f projector that was set by agreement with VASP.", "Holding 4f in the core leaves false steps in formation energy from one lanthanide to the next. The energy above the hull mostly cancels these steps. A frozen 4f shell overstates the lanthanides' contraction. In our r²SCAN tests against measured cells, insulators' volumes were typically 2% too large with Pr or Nd and 1 to 2% too small with Dy to Tm, against 0.5% too large with Y, La or Lu.", "r²SCAN can choose the wrong magnetic order in a metal."], "caution": "Some of these results are doubtful; see the notes after them.", "values": {"formation_energy_eV_per_atom": -0.457, "energy_above_hull_meV_per_atom": 2, "band_gap_eV": 0.0, "states_at_fermi_level_per_eV_per_atom": 0.27, "unenhanced_sommerfeld_coefficient_mJ_per_K2_per_mol_of_atoms": 0.64, "density_g_per_cm3": 5.42, "volume_Å3_per_atom": 18.85, "magnetic_order_without_the_4f_moments_of_Er": "antiferromagnetic", "kind_of_order_is_decided_in_this_method": true, "net_moment_without_the_4f_moments_of_Er_μB_per_formula_unit": 0.0, "dimensions_of_bonding": 3, "is_polar": false, "nearest_neighbours_Å": {"Al–Al": 2.71, "Er–Al": 2.95, "Gd–Al": 3.03}, "neighbours": {"Gd": "12 Al (6 at 3.03 and 6 at 3.06 Å) [cuboctahedron]", "Er1": "12 Al (3 at 2.99, 3 at 3.00 and 6 at 3.03 Å) [cuboctahedron]", "Er2": "12 Al (3 at 2.95, 3 at 2.97 and 6 at 3.03 Å) [anticuboctahedron]", "Al1": "8 Al (4 at 2.90 and 4 at 3.03 Å), 2 Er at 2.95 Å and 2 Gd at 3.03 Å [cuboctahedron]", "Al2": "6 Al (2 at 2.71 and 4 at 2.90 Å), 3 Er (1 at 3.00 and 2 at 3.03 Å) and 1 Gd at 3.06 Å", "Al3": "8 Al at 2.90 to 3.08 Å and 4 Er (1 at 2.97, 1 at 2.99 and 2 at 3.03 Å) [cuboctahedron]"}, "lowest_mixture_of_other_formulas": [{"formula": "ErAl3", "space_group": "R-3m", "share_of_atoms": 0.6, "formation_energy_eV_per_atom": -0.462, "structure_is_from": "the Materials Project"}, {"formula": "GdErAl6", "space_group": "P-6m2", "share_of_atoms": 0.4, "formation_energy_eV_per_atom": -0.456, "structure_is_by_analogy": true}], "energy_above_that_mixture_meV_per_atom": 2}, "structure": {"cell": {"a": 6.054, "c": 35.626}, "sites": [["Gd", "3a", 0, 0, 0], ["Er", "6c", 0, 0, 0.1311], ["Er", "6c", 0, 0, 0.4001], ["Al", "9e", 0.5, 0, 0], ["Al", "18h", 0.1492, 0.8508, 0.7332], ["Al", "18h", 0.1639, 0.8361, 0.1998]], "relaxed_in": "r²SCAN", "before_relaxation": {"source": "a calculated one from the Materials Project", "space_group": "R-3m", "cell": {"a": 6.102, "c": 35.712}, "sites": [["Gd", "3a", 0, 0, 0], ["Er", "6c", 0, 0, 0.131], ["Er", "6c", 0, 0, 0.4002], ["Al", "9e", 0.5, 0, 0], ["Al", "18h", 0.1512, 0.8488, 0.7332], ["Al", "18h", 0.164, 0.836, 0.1993]]}}, "notes_on_the_results": {"notes": ["The formation energy is relative to ferromagnetic hcp Gd, hcp Er (taken without spin, though weak 5d moments would lower it by about 20 meV per atom) and fcc Al.", "The relaxed crystal is itself among the listed phases, one from the Materials Project, and the Materials Project or the COD lists a sample in its space group.", "A non-collinear magnetic order, of which none was calculated, is likely to be lower."]}, "run_times": {"relaxation_and_ground_state": ["The learned potential PET-OMat, first guess at the structure, which DFT may not use (20 atoms): 13 s on 4 vCPUs (AMD EPYC).", "Our DFT code, r²SCAN single point (20 atoms, 32 k-points, spin-polarised): 20 s on 4 vCPUs (AMD EPYC).", "Our DFT code, r²SCAN single point, 7 runs (spin-polarised): from 10 s (20 atoms, 196 k-points, light settings) to 45 s (40 atoms, 128 k-points) on 16 vCPUs (AMD EPYC), summing to 2.8 min.", "Our DFT code, r²SCAN relaxation (20 atoms, 108 k-points, spin-polarised, 4 steps): 19 s on 16 vCPUs (AMD EPYC).", "Our DFT code, r²SCAN single point with band energies (40 atoms, 128 k-points, bands at 120 k-points, spin-polarised): 2.1 min on 16 vCPUs (AMD EPYC).", "Together these used 85 vCPU-minutes."]}}